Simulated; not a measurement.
{"formula": "Li2SnSiS4", "space_group": "Cm", "property": "band gap", "method": {"name": "HSE06, without phonons or spin–orbit coupling, but for the values that name the coupling", "program": "dft", "known_error": "In our tests on 150 semiconductors to which it gave 1 to 4 eV, HSE06 missed the measured gap by 0.3 eV on average, and was up to about 1 eV too narrow in ionic ones."}, "notes": ["HSE06's band edges were sought on its k-mesh, at points where the ground state's bands lie at or near their edges, and where its own levels pointed to a narrower gap. So a place that symmetry doesn't fix is usually taken from those bands, and is only rough.", "The change that spin–orbit coupling makes to the gap is from HSE06 made self-consistent with it.", "In our tests on 16 gaps under 4 eV, HSE06 with the coupling was 0.2 eV narrower than measured on average, and it can be 1 eV narrower in an ionic crystal.", "Coordinates of k are in the reciprocal axes of the conventional cell."], "structure": {"cell": {"a": 8.253, "b": 9.085, "c": 5.903, "beta": 130.58}, "sites": [["Li", "4b", 0, 0.2468, 0], ["Sn", "2a", 0.0512, 0, 0.5317], ["Si", "2a", 0.4823, 0, 0.4746], ["S", "2a", 0.1551, 0, 0.0672], ["S", "2a", 0.4684, 0, 0.8252], ["S", "4b", 0.1441, 0.3087, 0.5107]], "relaxed_in": "r²SCAN", "starting_structure": "a calculated one from the Open Quantum Materials Database"}, "values": {"band_gap_eV": 2.84, "gap_type": "indirect", "valence_top_at": "zone-boundary point k = (0.5, 0.5, 0)", "conduction_bottom_at": "near k = (0.81, 0, −0.56)", "least_direct_gap_eV": 2.92, "least_direct_gap_at": "near k = (0.1, 0.61, −0.48)", "band_gap_with_spin_orbit_eV": 2.69, "least_direct_gap_with_spin_orbit_eV": 2.75}, "ground_state": {"method": "r²SCAN", "program": "dft", "energy_above_hull_meV_per_atom": 13, "band_gap_eV": 2.44, "band_gap_with_spin_orbit_eV": 2.29, "magnetic_order": "none"}, "run_times": {"this_property": ["HSE06 single point with band energies, 2 runs (8 atoms): 9 s (3×3×3 k-mesh, bands at 5 k-points) and 18 s (60 k-points, bands at 8 k-points) on 16 vCPUs (Intel Xeon).", "HSE06+SOC single point with band energies (8 atoms, 3×3×3 k-mesh, bands at 5 k-points): 28 s on 16 vCPUs (AMD EPYC).", "Together these used 15 vCPU-minutes."]}}